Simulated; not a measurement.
{"formula": "W6Mo3Cr", "space_group": "P2_1/m", "property": "orbital make-up of the electronic states", "method": {"name": "r²SCAN, with Löwdin's projections of the states", "program": "our DFT code", "known_error": "In our tests on 61 crystals, our DFT code and VASP agreed within 0.05 eV on a centre and 1 point on a share nine times in ten, but another choice of orbitals often changes a share by 10 to 60% of itself, and typically moves a centre by 0.1 eV, or by 0.3 for an early metal's d and 0.7 for a metal's p."}, "notes": ["Our DFT code projects the states on free atoms' orbitals, made orthogonal by Löwdin's method, and our own script averages over energy, so counts and shares are approximate.", "A shell's centre is the mean energy of the middle 80% of its filled states, over all its element's atoms, and its marks are the means around their 10% and 90% points. Its count includes its share of the bonds, so a formally empty shell has one too.", "Energies are from the Fermi level, and states are counted down to −17 eV. A shell may have gaps between its marks, so its centre is a mean and needn't be a level. Weight in a distant band can pull a mark far out, and the centre too.", "Densities of states are of both spins, and are converged to about 5%, except beside narrow peaks and in dips. Those at the Fermi level are averaged over about 0.1 eV, so beside a steep edge they take in its tail.", "The rest of the states lies in shells that aren't named, such as most elements' outer s, or in no orbital, as between the atoms. Most metals' empty p shells aren't projected on, so their neighbours' counts and shares take in part of that weight.", "These states are calculated without spin–orbit coupling, which would split W 5d.", "The remaining notes are on the crystal's structure and ground state.", "r²SCAN puts the magnetic metals Cr, Fe and Co too low in energy beside many of their compounds, so one that has been made can seem unstable, most of all where that element is among its competing phases."], "structure": {"cell": {"a": 7.681, "b": 4.434, "c": 9.406, "beta": 105.8}, "sites": [["W", "2e", 0.049, 0.25, 0.3993], ["W", "2e", 0.2573, 0.25, 0.9999], ["W", "2e", 0.3508, 0.25, 0.2969], ["W", "2e", 0.4503, 0.25, 0.6033], ["W", "2e", 0.6453, 0.25, 0.1936], ["W", "2e", 0.8485, 0.25, 0.8026], ["Mo", "2e", 0.1528, 0.25, 0.702], ["Mo", "2e", 0.7494, 0.25, 0.5002], ["Mo", "2e", 0.9479, 0.25, 0.0987], ["Cr", "2e", 0.5491, 0.25, 0.9025]], "relaxed_in": "r²SCAN", "starting_structure": "a calculated one from the Alexandria database"}, "values": {"filled_shells": {"W 5d": {"electrons_per_atom": 4.9, "centre_eV": -3.12, "lower_mark_eV": -5.2, "upper_mark_eV": -1.3}, "Mo 4d": {"electrons_per_atom": 5.2, "centre_eV": -3.08, "lower_mark_eV": -5.2, "upper_mark_eV": -1.1}, "Cr 3d": {"electrons_per_atom": 5.2, "centre_eV": -2.21, "lower_mark_eV": -4.4, "upper_mark_eV": -0.7}}, "states_at_the_fermi_level_per_eV_per_atom": 0.47, "mean_states_per_eV_per_atom_in_ranges_from_the_fermi_level": {"−1.5 to 0 eV": 0.58, "−0.3 to 0 eV": 0.48, "0 to 0.3 eV": 0.44, "0 to 1.5 eV": 0.84}, "shares_at_the_fermi_level_percent": {"W 5d": 38, "Mo 4d": 32, "Cr 3d": 17, "the rest": 13}, "states_at_the_fermi_level_per_eV_per_atom_of_its_element": {"W 5d": 0.3, "Mo 4d": 0.5, "Cr 3d": 0.8}}, "ground_state": {"method": "r²SCAN", "program": "our DFT code", "energy_above_hull_meV_per_atom": 54, "magnetic_order": "none"}, "notes_on_the_results": {"notes": ["Within 1.5 eV of the Fermi level the density of states, per eV and atom and averaged over about 0.1 eV, is highest (1.29) at +1.40 eV. Within 1.5 eV of the Fermi level it is lowest (0.41) at −0.60 eV."]}, "run_times": {"this_property": ["Our DFT code, r²SCAN single point with density of states (20 atoms, 160 k-points, 1,080-point k-mesh for the density of states): 5.5 min on 16 vCPUs (Intel Xeon)."]}}